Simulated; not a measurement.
{"formula": "Y2Si2O7", "space_group": "P2_1/c", "property": "phonon spectrum", "method": {"name": "harmonic phonons by finite displacements in r²SCAN", "program": "The DFT code for the forces and phonopy 4.13 for the interpolation, with our own scripts for the force constants and sums", "known_error": "In our tests of r²SCAN on insulators without moments, the highest optical frequency at Γ, without any longitudinal shift, was typically 1.3% from the measured one (91 crystals) and the entropy at 298 K 1.2% (62), with nine in ten within about 6 and 4%, but one soft polar mode was 30% too low."}, "notes": ["The force constants are from frozen waves at 10 distinct wavevectors, on a superlattice that is at least 11 Å across.", "The LO–TO splitting is from Born charges and ε∞ found by perturbation theory with r²SCAN.", "The optical frequencies at Γ are without the shift of the longitudinal modes.", "The sums over the modes are given whether or not the crystal survives to each temperature, and leave out anharmonicity and thermal expansion.", "An instability between the calculated wavevectors could be missed, as could a weak one to a uniform strain.", "The Debye temperature is that of a Debye spectrum with the same mean frequency, and can lie far from the usual one, which rests on the sound waves.", "The dispersion's lines are in the reciprocal axes of the conventional cell, and run from Γ up to the wave that doubles the primitive cell. A point with * is interpolated, which is least sure for the lowest branches, and can make a real mode imaginary. At ζ = 0 the longitudinal modes have their shift for that direction.", "Wavevectors q are in the reciprocal axes of the conventional cell.", "The remaining notes are on the crystal's structure and ground state.", "The gap in r²SCAN is typically 20 to 30% too narrow, by our tests."], "values": {"has_imaginary_modes": false, "highest_frequency_cm-1": 1151, "optical_frequencies_at_gamma_cm-1": [68, 106, 114, 115, 120, 127, 151, 159, 179, 189, 193, 194, 205, 209, 211, 217, 227, 231, 237, 254, 265, 275, 276, 320, 323, 325, 336, 350, 364, 385, 405, 407, 412, 416, 431, 432, 469, 469, 477, 485, 491, 507, 510, 511, 557, 571, 576, 658, 658, 839, 844, 883, 901, 908, 911, 912, 936, 937, 942, 946, 955, 1088, 1126], "highest_longitudinal_frequency_at_gamma_cm-1": 1151, "frequencies_at_zone_boundary_cm-1": {"q = (0, 1/2, 0)": [46, 46, 75, 75, 110, 110, 112, 112, 133, 133, 162, 162, 187, 187, 200, 200, 211, 211, 221, 221, 233, 233, 268, 268, 292, 292, 320, 320, 345, 345, 354, 354, 389, 389, 413, 413, 416, 416, 465, 465, 473, 473, 492, 492, 511, 511, 560, 560, 585, 585, 658, 658, 841, 841, 905, 905, 912, 912, 936, 936, 944, 944, 955, 955, 1129, 1129], "q = (0, 0, 1/2)": [72, 72, 112, 112, 119, 119, 146, 146, 157, 157, 164, 164, 186, 186, 193, 193, 217, 217, 233, 233, 249, 249, 267, 267, 289, 289, 322, 322, 349, 349, 351, 351, 397, 397, 409, 409, 425, 425, 456, 456, 465, 465, 474, 474, 493, 493, 544, 544, 571, 571, 667, 667, 857, 857, 876, 876, 907, 907, 932, 932, 954, 954, 994, 994, 1108, 1108], "q = (1/2, 0, 0)": [76, 77, 112, 113, 124, 126, 133, 133, 135, 160, 160, 181, 189, 195, 202, 202, 223, 225, 235, 237, 244, 247, 264, 272, 279, 281, 307, 314, 323, 332, 350, 366, 378, 388, 394, 396, 420, 437, 445, 457, 476, 481, 490, 503, 505, 517, 519, 543, 550, 553, 654, 667, 849, 869, 872, 877, 901, 916, 919, 921, 924, 943, 1010, 1040, 1090, 1110], "q = (1/2, 1/2, 1/2)": [77, 77, 96, 96, 120, 120, 133, 133, 139, 139, 156, 156, 177, 177, 179, 179, 219, 219, 221, 221, 242, 242, 268, 268, 277, 277, 309, 309, 342, 342, 344, 344, 374, 374, 406, 406, 428, 428, 434, 434, 469, 469, 517, 517, 524, 524, 535, 535, 553, 553, 664, 664, 840, 840, 895, 895, 909, 909, 927, 927, 952, 952, 976, 976, 1097, 1097], "q = (1/2, 1/2, 0)": [78, 78, 109, 109, 113, 113, 141, 141, 155, 155, 157, 157, 201, 201, 211, 211, 216, 216, 226, 226, 250, 250, 272, 272, 282, 282, 310, 310, 317, 317, 371, 371, 372, 372, 414, 414, 417, 417, 447, 447, 474, 474, 503, 503, 513, 513, 528, 528, 552, 552, 661, 661, 859, 859, 873, 873, 907, 907, 921, 921, 935, 935, 1026, 1026, 1100, 1100], "q = (0, 1/2, 1/2)": [83, 83, 99, 99, 130, 130, 141, 141, 153, 153, 162, 162, 188, 188, 210, 210, 218, 218, 237, 237, 244, 244, 252, 252, 288, 288, 322, 322, 350, 350, 352, 352, 391, 391, 398, 398, 444, 444, 454, 454, 468, 468, 468, 468, 509, 509, 528, 528, 571, 571, 668, 668, 857, 857, 875, 875, 907, 907, 932, 932, 958, 958, 988, 988, 1110, 1110], "q = (1/2, 0, 1/2)": [92, 92, 97, 97, 113, 113, 129, 129, 150, 150, 158, 158, 164, 164, 195, 195, 206, 206, 218, 218, 246, 246, 269, 269, 279, 279, 307, 307, 337, 337, 348, 348, 370, 370, 408, 408, 422, 422, 447, 447, 468, 468, 516, 516, 520, 520, 538, 538, 551, 551, 664, 664, 840, 840, 894, 894, 911, 911, 926, 926, 950, 950, 977, 977, 1097, 1097]}, "dispersion_cm-1": {"(ζ, 0, 0)": {"ζ = 0": [0, 0, 0, 68, 108, 114, 115, 120, 127, 151, 159, 179, 189, 193, 194, 205, 209, 211, 224, 227, 231, 254, 254, 275, 276, 312, 323, 325, 336, 350, 352, 364, 385, 405, 407, 412, 416, 431, 434, 469, 477, 477, 485, 491, 508, 510, 511, 557, 571, 582, 658, 658, 839, 851, 883, 901, 908, 912, 936, 937, 942, 943, 955, 1037, 1088, 1140], "ζ = 1/4*": [65, 78, 90, 98, 109, 121, 123, 134, 135, 142, 146, 175, 184, 193, 197, 206, 210, 222, 225, 233, 242, 247, 265, 267, 274, 309, 319, 320, 326, 341, 357, 367, 370, 388, 399, 411, 425, 434, 434, 461, 476, 488, 494, 498, 503, 505, 514, 551, 560, 565, 656, 664, 849, 850, 884, 885, 903, 908, 924, 932, 932, 953, 984, 1039, 1089, 1125], "ζ = 1/2": [76, 77, 112, 113, 124, 126, 133, 133, 135, 160, 160, 181, 189, 195, 202, 202, 223, 225, 235, 237, 244, 247, 264, 272, 279, 281, 307, 314, 323, 332, 350, 366, 378, 388, 394, 396, 420, 437, 445, 457, 476, 481, 490, 503, 505, 517, 519, 543, 550, 553, 654, 667, 849, 869, 872, 877, 901, 916, 919, 921, 924, 943, 1010, 1040, 1090, 1110]}, "(0, ζ, 0)": {"ζ = 0": [0, 0, 0, 68, 106, 114, 115, 122, 127, 151, 160, 179, 189, 193, 195, 205, 209, 217, 218, 227, 231, 237, 254, 265, 275, 313, 320, 323, 325, 336, 364, 364, 385, 405, 407, 412, 416, 431, 432, 469, 469, 477, 485, 507, 510, 510, 553, 571, 576, 590, 658, 658, 839, 844, 901, 908, 911, 912, 936, 937, 942, 946, 955, 955, 1126, 1131], "ζ = 1/4*": [23, 40, 59, 64, 104, 107, 113, 117, 133, 149, 160, 172, 188, 191, 193, 208, 210, 213, 219, 219, 231, 237, 259, 272, 278, 305, 317, 324, 333, 341, 359, 361, 385, 399, 408, 413, 415, 421, 451, 469, 470, 476, 486, 502, 509, 512, 555, 566, 580, 589, 658, 658, 839, 843, 902, 907, 911, 912, 936, 936, 942, 945, 955, 955, 1127, 1131], "ζ = 1/2": [46, 46, 75, 75, 110, 110, 112, 112, 133, 133, 162, 162, 187, 187, 200, 200, 211, 211, 221, 221, 233, 233, 268, 268, 292, 292, 320, 320, 345, 345, 354, 354, 389, 389, 413, 413, 416, 416, 465, 465, 473, 473, 492, 492, 511, 511, 560, 560, 585, 585, 658, 658, 841, 841, 905, 905, 912, 912, 936, 936, 944, 944, 955, 955, 1129, 1129]}, "(0, 0, ζ)": {"ζ = 0": [0, 0, 0, 68, 110, 114, 115, 120, 127, 157, 159, 179, 189, 194, 202, 205, 209, 211, 218, 227, 231, 240, 254, 267, 275, 276, 323, 325, 336, 350, 364, 375, 385, 405, 409, 412, 416, 431, 434, 469, 472, 477, 485, 491, 510, 511, 542, 557, 571, 603, 658, 658, 839, 859, 883, 901, 908, 912, 930, 936, 937, 942, 955, 1020, 1088, 1139], "ζ = 1/4*": [57, 62, 81, 99, 104, 112, 126, 137, 143, 153, 164, 171, 188, 189, 196, 200, 213, 214, 225, 234, 240, 254, 256, 266, 267, 284, 326, 326, 337, 348, 365, 367, 386, 406, 410, 411, 424, 429, 432, 467, 470, 472, 476, 494, 496, 499, 545, 547, 569, 588, 659, 668, 845, 861, 879, 887, 906, 907, 936, 936, 946, 948, 968, 1013, 1094, 1127], "ζ = 1/2": [72, 72, 112, 112, 119, 119, 146, 146, 157, 157, 164, 164, 186, 186, 193, 193, 217, 217, 233, 233, 249, 249, 267, 267, 289, 289, 322, 322, 349, 349, 351, 351, 397, 397, 409, 409, 425, 425, 456, 456, 465, 465, 474, 474, 493, 493, 544, 544, 571, 571, 667, 667, 857, 857, 876, 876, 907, 907, 932, 932, 954, 954, 994, 994, 1108, 1108]}}, "density_of_states": {"bin_width_cm-1": 100, "percent_of_modes": [5, 18, 16, 12, 14, 10, 3, 0, 6, 11, 2, 2]}, "mean_frequency_cm-1": 451, "mean_frequency_by_element_cm-1": {"Y": 191, "Si": 591, "O": 485}, "debye_temperature_of_the_mean_frequency_K": 865, "widest_gap_cm-1": 163, "branch_groups": [{"branches": 50, "range_cm-1": [0, 611], "kinetic_energy_percent": {"O": 63, "Y": 24, "Si": 13}}, {"branches": 2, "range_cm-1": [654, 676], "kinetic_energy_percent": {"Si": 56, "O": 43}}, {"branches": 12, "range_cm-1": [839, 1052], "kinetic_energy_percent": {"O": 67, "Si": 33}}, {"branches": 2, "range_cm-1": [1089, 1151], "kinetic_energy_percent": {"O": 83, "Si": 17}}], "zero_point_energy_meV_per_atom": 83.9, "vibrational_free_energy_meV_per_atom": {"50 K": 84, "100 K": 83, "200 K": 75, "298 K": 61, "600 K": -14, "1000 K": -167}, "vibrational_entropy_J_per_K_mol_atoms": {"50 K": 0.9, "100 K": 3.9, "200 K": 10.7, "298 K": 16.7, "600 K": 30.5, "1000 K": 42.3}, "isochoric_heat_capacity_J_per_K_mol_atoms": {"50 K": 2.3, "100 K": 6.7, "200 K": 13.2, "298 K": 17.0, "600 K": 22.0, "1000 K": 23.8}, "isochoric_specific_heat_at_298_K_J_per_g_K": 0.541, "mean_on_site_force_constant_N_per_m": {"Y": 246, "Si": 726, "O": 300}, "rms_displacement_along_one_axis_at_298_K_Å": {"Y": 0.07, "Si": 0.064, "O": 0.091}, "rms_displacement_along_one_axis_at_0_K_Å": {"Y": 0.036, "Si": 0.04, "O": 0.058}, "rms_displacement_by_axis_at_298_K_Å": {"Y": {"a": 0.079, "b": 0.063, "c": 0.067}, "Si": {"a": 0.062, "b": 0.063, "c": 0.067}, "O": {"a": 0.091, "b": 0.089, "c": 0.093}}}, "structure": {"cell": {"a": 4.701, "b": 10.852, "c": 5.595, "beta": 96.09}, "sites": [["Y", "4e", 0.388, 0.1507, 0.5927], ["Si", "4e", 0.1405, 0.6118, 0.3566], ["O", "2a", 0, 0, 0], ["O", "4e", 0.1178, 0.2019, 0.2512], ["O", "4e", 0.2946, 0.5513, 0.135], ["O", "4e", 0.3771, 0.6823, 0.5399]], "relaxed_in": "r²SCAN", "starting_structure": "a calculated one from the Materials Project"}, "ground_state": {"method": "r²SCAN", "program": "dft", "energy_above_hull_meV_per_atom": 0, "magnetic_order": "none"}, "notes_on_the_results": {"notes": ["The zone's boundary is listed only where a wave doubles the cell. The softest mode there has 57% of its kinetic energy on Y, 29% on O and 14% on Si."]}, "run_times": {"this_property": ["r²SCAN single point, 37 runs (22 atoms, 48 k-points): 16 to 25 s each on 4 vCPUs (AMD EPYC), summing to 13 min.", "r²SCAN single point, 188 runs: from 10 s (44 atoms, 24 k-points) to 35 s (88 atoms, 12 k-points) on 16 vCPUs, summing to 62 min.", "r²SCAN DFPT permittivity and Born charges with their ground state (22 atoms, 40 k-points, further k-points of its own for the field's response): 23 s on 4 vCPUs (AMD EPYC 9R45).", "phonopy, phonon spectrum and thermal properties from given force constants (22 atoms): 8 s on 4 vCPUs (AMD EPYC).", "phonopy, phonon density of states from given force constants (22 atoms): 5 s on 4 vCPUs (AMD EPYC).", "phonopy, phonon dispersion from given force constants (22 atoms): 3 s on 4 vCPUs (AMD EPYC).", "Together these used 17 vCPU-hours."]}}